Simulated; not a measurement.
{"formula": "Y2Au3In", "space_group": "Fmmm", "property": "optical response and colour of a metal", "method": {"name": "r²SCAN", "program": "dft", "known_error": "In our tests on 21 metals, its reflectance near 633 nm missed the measured one by 4 percentage points in the median, but by 19 to 28 in copper, TiN and AuAl₂, and in an earlier test by 38 in VN."}, "notes": ["The spectrum is that of independent particles, without local fields or spin–orbit coupling. The free electrons' damping isn't calculated, but taken as 0.1 eV. The transitions between bands are smeared by 0.1 eV, and their lifetimes, which would smooth peaks and dips, are left out.", "A reflectance is a flat surface's at normal incidence, and the colour is that of its mirror reflection in daylight. They and ε are means over polarisations. The film is free-standing and has that mean ε, and the sunlight is AM1.5G. The sphere is far smaller than the wavelength, and a value for a range is a mean over photon energy.", "r²SCAN puts the filled d bands of Au too high, so any transitions from them begin too low, in a true metal by some tenths of an eV.", "The lowest plasmon is taken as the first energy at which ε₁ rises through zero with an ε₂ under 2, or under 5 if that zero is sharp. The strongest peak of energy loss can lie far higher. Over 8 eV ε₁ often grazes zero, so the plasmon can be many eV wide, and another zero could have counted. Its energy hasn't been tested against measurement."], "values": {"unscreened_plasma_energy_of_free_electrons_eV": 4.4, "least_unscreened_plasma_energy_over_polarisations_eV": 3.99, "polarisation_of_plasmon_and_onset": "along a", "lowest_plasmon_eV": 11.93, "interband_onset_eV": null, "reflectance_percent": {"450 nm": 42, "550 nm": 49, "633 nm": 49, "650 nm": 49}, "permittivity_at_633_nm": {"ε1": -1.5, "ε2": 12}, "interband_ε2": {"0.5 eV": 57, "0.75 eV": 59, "1 eV": 36, "1.25 eV": 21, "1.5 eV": 13, "2 eV": 12, "3 eV": 8.4, "5 eV": 7.4}, "plasmonic_quality_−ε1/ε2_at_633_nm": 0.12, "colour_CIELAB": {"L*": 75, "a*": -1, "b*": 7, "C*": 7}, "sunlight_absorbed_by_an_opaque_piece_percent": 40, "daylight_through_a_10_nm_film_percent": 36, "width_of_hyperbolic_range_eV": 0.0, "absorption_of_a_small_sphere_in_water_um2_per_um3": {"400 to 700 nm": 24, "700 to 1350 nm": 6.8}, "mean_interband_ε2_from_800_to_2500_nm": 36}, "structure": {"cell": {"a": 6.82, "b": 9.461, "c": 16.415}, "sites": [["Y", "8f", 0.25, 0.25, 0.25], ["Y", "8g", 0.2421, 0, 0], ["Au", "8i", 0, 0, 0.168], ["Au", "16m", 0, 0.2476, 0.4163], ["In", "8i", 0, 0, 0.334]], "relaxed_in": "r²SCAN", "starting_structure": "a guess, made by putting other elements into a known structure and scaling its cell"}, "ground_state": {"method": "r²SCAN", "program": "dft", "energy_above_hull_meV_per_atom": 92, "magnetic_order": "none"}, "notes_on_the_results": {"notes": ["The free electrons' plasma energy is 4.40 eV (5.0 along a, 4.0 along b and 4.2 along c). The plasmon is given for light polarised along a, where the crystal conducts best. That polarisation's ε₁ first rises through zero at 1.80 eV, but with an ε₂ of 9.3 that is too damped to count as a plasmon. The lowest zero that is sharp, or has little loss, is the plasmon at 11.93 eV.", "Up to 8 eV, the mean ε₂ of the transitions between bands has a local peak of 12 at 2.1 eV. For light polarised along a, the ε₂ of the transitions between bands is already over 1 at 0.3 eV, the lowest energy that is looked at, so no onset is given. A clear window, in which it stays under 1 just above the plasmon, is looked for only where the plasmon lies under 5 eV.", "At 633 nm, by axis, ε is 2.3 + 14i along a, −3.7 + 11i along b and −3.1 + 11i along c. Depending on the polarisation, it reflects 45% along a, 52% along b and 51% along c, a contrast of 7 points.", "The absorption of a small sphere of it in water has no strong, clear peak between 0.5 and 5 eV, but rises to 57 μm² per μm³ by 5 eV. The sphere's plasmon needs ε₁ near −3.5 and a small ε₂.", "From 2.49 eV to 4.11 eV, ε₁ is negative for one polarisation and positive for another, and that is the widest of several such stretches. But to count as hyperbolic it has to be larger in size than ε₂ in both, and no such range is 0.05 eV wide. Within that stretch it comes nearest at 3.52 eV, where ε is −2.3 + 6.7i along a, 2.5 + 7.8i along b and 2.8 + 8.0i along c."]}, "run_times": {"this_property": ["r²SCAN single point with independent-particle optics (12 atoms, 240 k-points, 120-point k-mesh for the optics, 189 bands, k·p interpolation between the k-points): 95 s on 4 vCPUs (AMD EPYC)."]}}